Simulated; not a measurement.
{"formula": "SnVS2", "space_group": "R-3m", "property": "Bader charges", "method": {"name": "r²SCAN, with Bader's analysis of the density", "program": "our DFT code", "known_error": "In our tests on over 100 crystals, our DFT code's and VASP's mean charges of an element differed by 0.01 e in the median, and by about 0.3 e at most, in perchlorates, where our DFT code's match a calculation with all the electrons."}, "notes": ["A Bader charge is not an oxidation state: in a salt it's usually smaller, and in an alloy it also counts how the atoms share the space.", "Our own script averages the atoms' charges, and gives any maximum of the density on a bond between two like atoms of a non-metal or metalloid to those atoms.", "Electrons between the atoms, as in an electride, count as an atom's unless the density has a maximum there.", "The values leave out spin–orbit coupling.", "The remaining notes are on the crystal's structure and ground state.", "Without a U, r²SCAN can turn an insulating sulfide or selenide with moments into a metal, as r²SCAN did GaV₄S₈ in our tests, though most such metals had no gap in HSE06 either.", "r²SCAN can give a metal moments that are too large, or that the real one lacks, and can choose the wrong order."], "caution": "The crystal's structure or ground state is in some doubt; see the notes after the results.", "values": {"mean_charges_e": {"Sn": 0.47, "V": 1.54, "S": -1.01}, "mean_basin_volumes_Å3": {"Sn": 27.6, "V": 9.2, "S": 22.9}}, "structure": {"cell": {"a": 3.387, "c": 24.926}, "sites": [["Sn", "3a", 0, 0, 0], ["V", "3b", 0, 0, 0.5], ["S", "6c", 0, 0, 0.111]], "relaxed_in": "r²SCAN", "starting_structure": "a calculated one from the Alexandria database"}, "ground_state": {"method": "r²SCAN", "program": "our DFT code", "energy_above_hull_meV_per_atom": 104, "magnetic_order": "antiferromagnetic"}, "notes_on_the_results": {"notes": ["The remaining notes are on the crystal's structure and ground state.", "Another structure of this formula, one built by analogy with a form of SnTaS₂, in space group P6_3/mmc, lies 12 meV per atom below the crystal.", "In its magnetic order, a distortion strains the crystal by up to 1.5% and shifts atoms by up to 0.01 Å, which is averaged out in the structure that is given."]}, "run_times": {"this_property": ["Our DFT code, r²SCAN single point with Bader charges (8 atoms, 1,600 k-points, spin-polarised): 61 s on 16 vCPUs (AMD EPYC)."]}}